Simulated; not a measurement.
{"formula": "Ba3SrF8", "space_group": "I4/mmm", "property": "surface energy and band edges", "of": {"face": "(1 1 2)", "termination": "F, with 3 F at 0.11 Å beneath it as cut"}, "method": {"name": "r²SCAN on a slab, with HSE06 for the band edges that are marked so", "program": "dft", "known_error": "In our tests on ten faces, ionisation energies were on average 0.4 eV off in HSE06 and 0.8 in r²SCAN, and up to 1.1 and 1.7 too low (MgO), and seven faces' affinities 0.3 and 0.4 eV off on average, and up to 0.9 and 1.2; the surface energy is untested."}, "notes": ["The band edges are the crystal's own, and leave out the face's states in the gap.", "The cut breaks 9.3 Ba–F (2.67 Å) and 3.1 Sr–F (2.55 Å) bonds per nm², for the two new faces together.", "The slab is bare and stoichiometric. A learned potential (PET-OMat) chose its cut and starting positions, from which r²SCAN relaxed it, with its middle held. A reconstruction may have been missed.", "The remaining notes are on the crystal's structure and ground state.", "The gap of a halide in r²SCAN is typically 25 to 35% too narrow, by our tests."], "caution": "Some of these results are doubtful; see the notes after them.", "values": {"surface_energy_J_per_m2": 0.36, "ionisation_energy_eV": 7.89, "electron_affinity_eV": 0.6, "ionisation_energy_hse06_eV": 8.91, "electron_affinity_hse06_eV": 0.25, "filled_surface_states_above_valence_top_eV": 0.25, "tensile_surface_stress_averaged_over_directions_N_per_m": 0.9, "outer_atoms_move_out_from_slab_middle_A": {"F": -0.13}}, "structure": {"cell": {"a": 6.097, "c": 12.177}, "sites": [["Ba", "2a", 0, 0, 0], ["Ba", "4d", 0, 0.5, 0.25], ["Sr", "2b", 0, 0, 0.5], ["F", "16m", 0.2416, 0.2416, 0.3788]], "relaxed_in": "r²SCAN", "starting_structure": "a calculated one, made by putting other elements into a structure from the Materials Project or the Crystallography Open Database and relaxing it with the learned potential PET-OMat", "slab": {"atoms": 60, "thickness_A": 17.6, "surface_cell": {"a": 7.46, "b": 8.62, "gamma": 90.0}}}, "ground_state": {"method": "r²SCAN", "program": "dft", "energy_above_hull_meV_per_atom": 10, "magnetic_order": "none"}, "notes_on_the_results": {"notes": ["The gap is wider than any in our tests, so the band edges may be off by more than in those."]}, "run_times": {"this_property": ["The learned potential PET-OMat, first guess at the structure, which DFT may not use (12 atoms): 9 s on 4 vCPUs (AMD EPYC).", "The learned potential PET-OMat, screening and relaxations of candidate slabs, 3 runs (at most 128 atoms): from 50 s (1 face) to 9.1 min (12 faces) on 16 vCPUs, summing to 11 min.", "r²SCAN relaxation in a fixed cell, 6 runs (cell with vacuum): from 18 s (36 atoms, 6 k-points, 4 steps) to 39 s (60 atoms, 9 k-points, 6 steps) on 16 vCPUs (AMD EPYC), summing to 2.8 min.", "r²SCAN single point, 6 runs (cell with vacuum): from 17 s (36 atoms, 9 k-points) to 66 s (96 atoms, 8 k-points) on 16 vCPUs (AMD EPYC), summing to 2.9 min.", "r²SCAN single point, 7 runs: from 8 s (12 atoms, 54 k-points) to 41 s (36 atoms, 9 k-points, cell with vacuum) on 4 vCPUs (AMD EPYC), summing to 2.7 min.", "r²SCAN single point with band energies, 3 runs (cell with vacuum): from 40 s (60 atoms, 9 k-points, bands at 13 k-points) to 2.1 min (96 atoms, 8 k-points, bands at 14 k-points) on 16 vCPUs (AMD EPYC), summing to 3.8 min.", "r²SCAN single point with band energies, 2 runs (12 atoms, bands at 1 k-point): 5 s (3×3×3 k-mesh) and 6 s (32 k-points) on 4 vCPUs (AMD EPYC).", "HSE06 single point with band energies (12 atoms, 3×3×3 k-mesh, bands at 4 k-points): 9 s on 16 vCPUs (AMD EPYC).", "HSE06 single point, 3 runs (cell with vacuum): from 24 s (36 atoms, 4 k-points) to 49 s (60 atoms, 2 k-points) on 16 vCPUs (AMD EPYC), summing to 2.0 min.", "Together these used 6.2 vCPU-hours.", "These runs were for 3 cuts of its faces together."]}}